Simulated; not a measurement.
{"formula": "Ba4LaSn3O12", "space_group": "Im-3m", "property": "optical response and colour of a metal", "method": {"name": "r²SCAN", "program": "dft", "known_error": "In our tests on 21 metals, its reflectance near 633 nm missed the measured one by 4 percentage points in the median, but by 19 to 28 in copper, TiN and AuAl₂, and in an earlier test by 38 in VN."}, "notes": ["The spectrum is that of independent particles, without local fields or spin–orbit coupling. The free electrons' damping isn't calculated, but taken as 0.1 eV. The transitions between bands are smeared by 0.1 eV, and their lifetimes, which would smooth peaks and dips, are left out.", "A reflectance is a flat surface's at normal incidence, and the colour is that of its mirror reflection in daylight. They and ε are means over polarisations. The film is free-standing and has that mean ε, and the sunlight is AM1.5G. The sphere is far smaller than the wavelength, and a value for a range is a mean over photon energy.", "These are the figures of the magnetic order that is given, and can change much with that order. The plasma energy and colour can be far off if the moments are false. r²SCAN misplaces the f levels of La, so the transitions from or to them are unreliable.", "The lowest plasmon is taken as the first energy at which ε₁ rises through zero with an ε₂ under 2, or under 5 if that zero is sharp.", "The remaining notes are on the crystal's structure and ground state.", "Without a U, r²SCAN can turn an insulating oxide or halide with moments into a metal.", "r²SCAN can give a metal moments that are too large, or that the real one lacks, and can choose the wrong order."], "caution": "The crystal's structure or ground state is in some doubt; see the notes after the results.", "values": {"unscreened_plasma_energy_of_free_electrons_eV": 1.09, "lowest_plasmon_eV": null, "interband_onset_eV": null, "reflectance_percent": {"450 nm": 11, "550 nm": 9, "633 nm": 9, "650 nm": 8}, "permittivity_at_633_nm": {"ε1": 3.3, "ε2": 0.2}, "interband_ε2": {"0.5 eV": 3.0, "0.75 eV": 2.7, "1 eV": 0.64, "1.25 eV": 0.55, "1.5 eV": 0.51, "2 eV": 0.18, "3 eV": 0.04, "5 eV": 1.0}, "colour_CIELAB": {"L*": 37, "a*": -1, "b*": -4, "C*": 4}, "sunlight_absorbed_by_an_opaque_piece_percent": 90, "daylight_through_a_10_nm_film_percent": 97, "absorption_of_a_small_sphere_in_water_um2_per_um3": {"400 to 700 nm": 0.57, "700 to 1350 nm": 2.3}, "mean_interband_ε2_from_800_to_2500_nm": 1.3}, "structure": {"cell": {"a": 8.538}, "sites": [["Ba", "8c", 0.25, 0.25, 0.25], ["La", "2a", 0, 0, 0], ["Sn", "6b", 0, 0.5, 0.5], ["O", "12d", 0.25, 0, 0.5], ["O", "12e", 0.2692, 0, 0]], "relaxed_in": "r²SCAN", "starting_structure": "a calculated one from the Alexandria database"}, "ground_state": {"method": "r²SCAN", "program": "dft", "energy_above_hull_meV_per_atom": 74, "magnetic_order": "ferromagnetic", "kind_of_order_is_decided_in_this_method": false}, "notes_on_the_results": {"notes": ["The mean ε₁ first rises through zero at 0.56 eV, but with an ε₂ of 3.5 that is too damped to count as a plasmon. With such a loss a zero counts only if its width is under a fifth of its energy, and this one's width is more than that energy. The mean ε has no plasmon up to 24 eV.", "The mean ε₂ of the transitions between bands is already over 1 at 0.3 eV, the lowest energy that is looked at, so no onset is given. But it falls under 1 higher up. Counting only energies below 5 eV, it stays there longest from 0.94 eV, and that stretch ends at 4.98 eV.", "Between 0.5 and 5 eV, a small sphere of it in water absorbs with its most prominent peak at 0.80 eV, where its cross-section for each volume is 9.6 μm² per μm³ and ε is 0.50 + 2.5i. The sphere's plasmon needs ε₁ near −3.5 and a small ε₂.", "The remaining notes are on the crystal's structure and ground state.", "The magnetic order is undecided, since a rougher run with opposed spins, which are slight within the atomic spheres, ended near or below parallel spins and wasn't followed up.", "The ground state's Fermi level lies about 0.1 eV below a gap of about 3.7 eV, with 1 hole between them for every 20 atoms. A functional without exact exchange, or a high symmetry, can spread out a carrier that the real crystal traps."]}, "run_times": {"this_property": ["r²SCAN single point with independent-particle optics (20 atoms, 7×7×7 k-mesh, 209 bands, k·p interpolation between the k-points, spin-polarised): 48 s on 16 vCPUs (AMD EPYC)."]}}